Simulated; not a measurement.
{"formula": "C4H5N", "space_group": "Pnma", "property": "effective masses", "method": {"name": "r²SCAN+rVV10 without spin–orbit coupling or phonons, as the bare bands' conductivity masses, averaged over each edge's carriers at 300 K", "program": "The DFT code and BoltzTraP2 26.3.1"}, "notes": ["A carrier's mass is the harmonic mean over directions.", "The distance to the next band is the least at one k-point, among the states within 0.1 eV of the edge.", "Coordinates of k are in the reciprocal axes of the conventional cell.", "The remaining notes are on the crystal's structure and ground state.", "In a crystal of molecules, the gap in r²SCAN+rVV10 was typically 35 to 45% narrower than by G₀W₀ in our tests."], "caution": "Some of these results are doubtful; see the notes after them.", "values": {"electron_mass_mₑ": 1.5, "electron_masses_by_direction_mₑ": {"along b": 0.87, "along c": 1.8, "along a": 3.0}, "electron_density_of_states_mass_mₑ": 1.6, "effective_density_of_conduction_states_at_300_K_per_cm3": 5e+19, "conduction_bottom_at": "Γ", "distance_to_the_next_conduction_band_eV": 0.28, "hole_mass_mₑ": 3.8, "hole_masses_by_direction_mₑ": {"along c": 2.3, "along a": 3.0, "along b": 38}, "hole_density_of_states_mass_mₑ": 6.8, "effective_density_of_valence_states_at_300_K_per_cm3": 4.5e+20, "valence_top_at": "zone-boundary point k = (0, 0.5, 0)", "distance_to_the_next_valence_band_eV": 0.0}, "structure": {"cell": {"a": 7.162, "b": 10.052, "c": 4.933}, "sites": [["C", "8d", 0.0805, 0.1793, 0.15], ["C", "8d", 0.1804, 0.1388, 0.9252], ["H", "4c", 0.32, 0.25, 0.6229], ["H", "8d", 0.0153, 0.1158, 0.2986], ["H", "8d", 0.2141, 0.0408, 0.8506], ["N", "4c", 0.2406, 0.25, 0.7931]], "relaxed_in": "r²SCAN+rVV10", "starting_structure": "a measured one from the Crystallography Open Database"}, "ground_state": {"method": "r²SCAN+rVV10", "program": "dft", "energy_above_hull_meV_per_atom": 179, "magnetic_order": "none"}, "notes_on_the_results": {"notes": ["The valence band comes within 0.02 eV of its top at Γ too.", "Two bands meet at the valence top, to within 5 meV.", "The remaining notes are on the crystal's structure and ground state.", "Its volume ends 7% smaller than in the measured structure from which it began. The calculation leaves out thermal and zero-point expansion."], "on_the_method": {"known_error": "We have no test on crystals of molecules or on bands as narrow as its holes', whose masses depend strongly on the functional, and whose real carriers often hop as small polarons."}}, "run_times": {"this_property": ["r²SCAN+rVV10 single point with band energies, 6 runs (40 atoms, 36 k-points): from 10 s (bands at 1 k-point) to 37 s (bands at 248 k-points) on 16 vCPUs, summing to 1.9 min.", "BoltzTraP2, band interpolation and Boltzmann transport (40 atoms, 8 bands, 423 irreducible k-points): 4 s on 4 vCPUs (Intel Xeon).", "Together these used 30 vCPU-minutes."]}}